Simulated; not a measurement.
{"formula": "Y2Zn3Al", "space_group": "Fmmm", "property": "relaxed structure and formation energy", "method": {"name": "r²SCAN", "program": "dft", "known_error": "On alloys and other crystals with few anions or none in our tests, it missed measured formation enthalpies by 0.05 eV per atom and volumes by 1.5% on average. Its competing phases and elements may have used any of our builds. Put on one zero, their energies agreed within 0.13 meV per atom in nine of ten, but about one magnetic run in fifty ended in another state."}, "notes": ["A learned potential took the relaxation's first steps, and DFT finished it. No distortion of lower symmetry was looked for, except any that an order of spins or orbitals brings, so the crystal may be unstable against one.", "The hull is built from a list of measured and predicted phases of these elements, in the same method. Most of those were relaxed by a learned potential and then loosely by DFT, which in a few left the potential's cell as it was.", "In our tests the cohesive energies of 22 transition metals missed by 0.4 eV per atom on average, and a compound carries its elements' errors in proportion.", "The states at the Fermi level are averaged over about 0.1 eV.", "A label such as Y1 counts that element's sites, in the structure's order.", "The formation energy is relative to hcp Y (ferromagnetic in r²SCAN, unlike the real metal; the moments lower that metal by about 40 meV per Y atom), hcp Zn and fcc Al."], "values": {"formation_energy_eV_per_atom": -0.479, "energy_above_hull_meV_per_atom": 8, "cohesive_energy_eV_per_atom": 3.19, "band_gap_eV": 0.0, "states_at_fermi_level_per_eV_per_atom": 0.53, "unenhanced_sommerfeld_coefficient_mJ_per_K2_per_mol_of_atoms": 1.26, "density_g_per_cm3": 5.45, "volume_Å3_per_atom": 20.38, "magnetic_order": "none", "dimensions_of_bonding": 3, "is_polar": false, "nearest_neighbours_Å": {"Zn–Zn": 2.53, "Zn–Al": 2.55, "Y–Zn": 3.09}, "neighbours": {"Y1": "8 Zn at 3.13 Å, 4 Al at 3.13 Å and 2 Y at 3.61 Å", "Y2": "10 Zn (2 at 3.09, 4 at 3.10 and 4 at 3.15 Å), 2 Al at 3.14 Å and 2 Y at 3.51 and 3.71 Å", "Zn1": "2 Zn at 2.56 Å, 1 Al at 2.57 Å and 6 Y (2 at 3.09 and 4 at 3.13 Å)", "Zn2": "2 Zn at 2.53 and 2.56 Å, 1 Al at 2.55 Å and 6 Y (2 at 3.10, 2 at 3.13 and 2 at 3.15 Å)", "Al": "3 Zn (2 at 2.55 and 1 at 2.57 Å) and 6 Y (4 at 3.13 and 2 at 3.14 Å)"}, "lowest_mixture_of_other_formulas": [{"formula": "YZn2", "space_group": "Imma", "share_of_atoms": 0.5, "formation_energy_eV_per_atom": -0.453, "structure_is_by_analogy": true}, {"formula": "YZnAl", "space_group": "Pnma", "share_of_atoms": 0.5, "formation_energy_eV_per_atom": -0.52, "structure_is_by_analogy": true}], "energy_above_that_mixture_meV_per_atom": 7}, "structure": {"cell": {"a": 7.216, "b": 8.852, "c": 15.312}, "sites": [["Y", "8f", 0.25, 0.25, 0.25], ["Y", "8g", 0.2432, 0, 0], ["Zn", "8i", 0, 0, 0.1663], ["Zn", "16m", 0, 0.2497, 0.4173], ["Al", "8i", 0, 0, 0.3344]], "relaxed_in": "r²SCAN", "before_relaxation": {"source": "a calculated one from the Alexandria database", "space_group": "Fmmm", "cell": {"a": 7.182, "b": 8.948, "c": 15.466}, "sites": [["Y", "8f", 0.25, 0.25, 0.25], ["Y", "8g", 0.244, 0, 0], ["Zn", "8i", 0, 0, 0.1664], ["Zn", "16m", 0, 0.2492, 0.4171], ["Al", "8i", 0, 0, 0.3344]]}}, "notes_on_the_results": {"notes": ["The crystal lies 8 meV per atom above another structure of this formula, one built by analogy with a form of Ca₂Zn₃Ga, in space group Cm. That structure has a formation energy of −0.487 eV per atom and 20.0 Å³ per atom, and is listed with 6 atoms in its primitive cell. On its own mesh of k-points, that structure's gap is zero in r²SCAN.", "The relaxed crystal is itself among the listed phases, one from Alexandria.", "No lower state came from starting with parallel or opposed spins."]}, "run_times": {"relaxation_and_ground_state": ["The learned potential PET-MAD, first guess at the structure, which DFT may not use (12 atoms): 13 s on 4 vCPUs (AMD EPYC).", "r²SCAN single point, 6 runs (12 atoms): from 10 s (144 k-points, light settings) to 22 s (144 k-points, spin-polarised, light settings) on 4 vCPUs (AMD EPYC), summing to 1.7 min.", "r²SCAN single point, 5 runs: from 8 s (12 atoms, 384 k-points) to 15 s (24 atoms, 72 k-points, spin-polarised, light settings) on 16 vCPUs (AMD EPYC), summing to 60 s.", "r²SCAN relaxation, 2 runs (12 atoms, 4 steps): 10 s (189 k-points) and 13 s (384 k-points) on 16 vCPUs (AMD EPYC).", "r²SCAN single point with band energies (12 atoms, 189 k-points, bands at 193 k-points): 12 s on 16 vCPUs (AMD EPYC).", "Together these used 33 vCPU-minutes."]}}